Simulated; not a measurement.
{"formula": "CaPtAu2", "space_group": "P4/mmm", "property": "relaxed structure and formation energy", "method": {"name": "r²SCAN", "program": "our DFT code", "known_error": "On alloys and other crystals with few anions or none in our tests, it missed measured formation enthalpies by 0.05 eV per atom and volumes by 1.5% on average. Its competing phases and elements may have used any of our builds. Put on one zero, their energies agreed within 0.13 meV per atom in nine of ten, but about one magnetic run in fifty ended in another state."}, "notes": ["A learned potential took the relaxation's first steps, and DFT finished it. No distortion of lower symmetry was looked for, except any that an order of spins or orbitals brings, so the crystal may be unstable against one.", "The values with spin–orbit coupling rest on a further run, with no atom moved. All the others leave it out. In our tests on six compounds, our DFT code and VASP differed by 0.01 eV per atom on average in the coupling's effect on the formation energy.", "The hull is built from a list of measured and predicted phases of these elements, in the same method. Most of those were relaxed by a learned potential and then loosely by DFT, which in a few left the potential's cell as it was.", "In our tests the cohesive energies of 22 transition metals missed by 0.4 eV per atom on average, and a compound carries its elements' errors in proportion.", "The states at the Fermi level are averaged over about 0.1 eV.", "The formation energy is relative to fcc Ca, fcc Pt and fcc Au.", "Our list of phases has no other structure of this formula, so none was compared."], "values": {"formation_energy_eV_per_atom": -0.61, "energy_above_hull_meV_per_atom": 99, "cohesive_energy_eV_per_atom": 4.26, "band_gap_eV": 0.0, "states_at_fermi_level_per_eV_per_atom": 0.16, "unenhanced_sommerfeld_coefficient_mJ_per_K2_per_mol_of_atoms": 0.39, "density_g_per_cm3": 14.29, "volume_Å3_per_atom": 18.27, "magnetic_order": "none", "formation_energy_with_spin_orbit_eV_per_atom": -0.595, "band_gap_with_spin_orbit_eV": 0.0, "states_at_fermi_level_with_spin_orbit_per_eV_per_atom": 0.16, "dimensions_of_bonding": 3, "is_polar": false, "nearest_neighbours_Å": {"Ca–Au": 2.95, "Pt–Au": 2.95}, "neighbours": {"Ca": "8 Au at 2.95 Å and 4 Pt at 2.97 Å [cuboctahedron]", "Pt": "8 Au at 2.95 Å and 4 Ca at 2.97 Å [cuboctahedron]", "Au": "4 Ca at 2.95 Å, 4 Pt at 2.95 Å and 4 Au at 2.97 Å [cuboctahedron]"}, "lowest_mixture_of_other_formulas": [{"formula": "Ca2Au7", "space_group": "Cmcm", "share_of_atoms": 0.45, "formation_energy_eV_per_atom": -0.571, "structure_is_by_analogy": true}, {"formula": "CaPt2", "space_group": "Fd-3m", "share_of_atoms": 0.375, "formation_energy_eV_per_atom": -1.024, "structure_is_from": "the Materials Project"}, {"formula": "CaAu6", "space_group": "C2/c", "share_of_atoms": 0.175, "formation_energy_eV_per_atom": -0.388, "structure_is_from": "OQMD"}], "energy_above_that_mixture_meV_per_atom": 99}, "structure": {"cell": {"a": 4.202, "c": 4.14}, "sites": [["Ca", "1a", 0, 0, 0], ["Pt", "1c", 0.5, 0.5, 0], ["Au", "2e", 0, 0.5, 0.5]], "relaxed_in": "r²SCAN", "before_relaxation": {"source": "a calculated one from the Alexandria database", "space_group": "P4/mmm", "cell": {"a": 4.267, "c": 4.131}, "sites": [["Ca", "1a", 0, 0, 0], ["Pt", "1c", 0.5, 0.5, 0], ["Au", "2e", 0, 0.5, 0.5]]}}, "notes_on_the_results": {"notes": ["No lower state came from starting with parallel spins."]}, "run_times": {"relaxation_and_ground_state": ["The learned potential PET-MAD, first guess at the structure, which DFT may not use (4 atoms): 17 s on 4 vCPUs (AMD EPYC).", "Our DFT code, r²SCAN single point, 4 runs (4 atoms): from 5 s (128 k-points, spin-polarised) to 12 s (432 k-points, spin-polarised, light settings) on 4 vCPUs (Intel Xeon), summing to 34 s.", "Our DFT code, r²SCAN relaxation (4 atoms, 490 k-points, 4 steps): 9 s on 4 vCPUs (Intel Xeon).", "Our DFT code, r²SCAN relaxation (4 atoms, 2,662 k-points, 4 steps): 11 s on 16 vCPUs (AMD EPYC).", "Our DFT code, r²SCAN single point with band energies (4 atoms, 588 k-points, bands at 270 k-points): 9 s on 4 vCPUs (Intel Xeon).", "Our DFT code, r²SCAN single point with density of states (4 atoms, 2,000 k-points): 18 s on 4 vCPUs (Intel Xeon).", "Our DFT code, r²SCAN+SOC single point with density of states (4 atoms, 2,000 k-points): 19 s on 16 vCPUs (AMD EPYC).", "Together these used 14 vCPU-minutes."]}}